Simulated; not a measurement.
{"formula": "NbF5", "space_group": "Pnma", "property": "band gap", "method": {"name": "HSE06, without phonons or spin–orbit coupling, but for the values that name the coupling", "program": "dft", "known_error": "We have no test on such crystals, and in our tests on other compounds of early transition metals HSE06 was usually wider than the measured gap, mostly an edge of absorption, by 0.4 to 1.0 eV."}, "notes": ["Coordinates of k are in the reciprocal axes of the conventional cell."], "values": {"band_gap_eV": 7.01, "gap_type": "indirect", "valence_top_at": "zone-boundary point k = (0, 0.5, 0.5)", "conduction_bottom_at": "zone-boundary point k = (0.5, 0, 0.5)", "least_direct_gap_eV": 7.04, "least_direct_gap_at": "zone-boundary point k = (0.5, 0, 0.5)", "band_gap_with_spin_orbit_eV": 7.01}, "structure": {"cell": {"a": 13.344, "b": 5.642, "c": 4.813}, "sites": [["Nb", "4c", 0.0946, 0.25, 0.1783], ["F", "4a", 0, 0, 0], ["F", "4c", 0.1461, 0.25, 0.8189], ["F", "4c", 0.4927, 0.25, 0.0578], ["F", "8d", 0.1718, 0.0064, 0.3082]], "relaxed_in": "r²SCAN+rVV10", "starting_structure": "a guess, made by putting other elements into another crystal's structure, and relaxing or resizing it with learned potentials"}, "ground_state": {"method": "r²SCAN+rVV10", "program": "dft", "energy_above_hull_meV_per_atom": 14, "band_gap_eV": 5.52, "magnetic_order": "none"}, "notes_on_the_results": {"notes": ["Spin–orbit coupling doesn't change the gap in r²SCAN on this structure, and so is taken not to change HSE06's.", "The remaining notes are on the crystal's structure and ground state.", "The crystal's relaxation began in space group P2_12_12_1 with 24 atoms in the primitive cell, and ended within 0.03 Å of the higher symmetry of space group Pnma.", "Started from a learned potential's guess instead, DFT relaxes the crystal into another form, with space group P2_12_12_1 and 13.76 Å³ per atom, which is 3 meV per atom lower.", "The crystal lies 14 meV per atom above another structure of this formula, one from the Materials Project in space group C2/m."]}, "run_times": {"this_property": ["HSE06 single point with band energies (24 atoms, 18 k-points, bands at 7 k-points): 28 s on 16 vCPUs (AMD EPYC).", "r²SCAN single point (24 atoms, 24 k-points): 19 s on 4 vCPUs (AMD EPYC).", "r²SCAN single point (24 atoms, 120 k-points): 12 s on 16 vCPUs (AMD EPYC).", "r²SCAN single point with band energies, 2 runs (24 atoms, 24 k-points): 11 s (bands at 33 k-points) and 19 s (bands at 77 k-points) on 16 vCPUs (AMD EPYC).", "r²SCAN+SOC single point with band energies (24 atoms, 24 k-points, with a search for the band edges over many further k-points): 24 s on 16 vCPUs (AMD EPYC).", "Together these used 26 vCPU-minutes.", "Of these, the runs added for a study of the band edges with spin–orbit coupling (methods run: r²SCAN, r²SCAN+SOC) used 19 vCPU-minutes.", "A calculation may also rest on runs that weren't added for it."]}}